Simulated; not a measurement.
{"formula": "SmTl3", "space_group": "Pm-3m", "property": "orbital make-up of the electronic states", "method": {"name": "r²SCAN, with Löwdin's projections of the states", "program": "our DFT code", "known_error": "In our tests on 61 crystals, our DFT code and VASP agreed within 0.05 eV on a centre and 1 point on a share nine times in ten, but another choice of orbitals often changes a share by 10 to 60% of itself, and typically moves a centre by 0.1 eV, or by 0.3 for an early metal's d and 0.7 for a metal's p."}, "notes": ["Our DFT code projects the states on free atoms' orbitals, made orthogonal by Löwdin's method, and our own script averages over energy, so counts and shares are approximate.", "A shell's centre is the mean energy of the middle 80% of its filled states, over all its element's atoms, and its marks are the means around their 10% and 90% points. Its count includes its share of the bonds, so a formally empty shell has one too.", "Energies are from the Fermi level, and states are counted down to −17 eV. A shell may have gaps between its marks, so its centre is a mean and needn't be a level. Weight in a distant band can pull a mark far out, and the centre too.", "Densities of states are of both spins, and are converged to about 5%, except beside narrow peaks and in dips. Those at the Fermi level are averaged over about 0.1 eV, so beside a steep edge they take in its tail.", "The rest of the states lies in shells that aren't named, such as most elements' outer s, or in no orbital, as between the atoms. Most metals' empty p shells aren't projected on, so their neighbours' counts and shares take in part of that weight.", "The d shell of Sm is wide enough to take in part of the neighbours' states, so its weight in the filled states and at the Fermi level can be too high.", "These states are calculated without spin–orbit coupling, which would split Tl 6p.", "The remaining notes are on the crystal's structure and ground state.", "Sm is calculated as trivalent, with its 4f electrons held in the core, so their moment and levels are left out. Its PAW file is pslibrary's, regenerated with an added f projector that was set by agreement with VASP.", "The ground state's values with spin–orbit coupling are our DFT code's without it, plus the changes that VASP finds in r²SCAN, since our DFT code can't add it with our PAW files that hold 4f electrons in the core."], "structure": {"cell": {"a": 4.762}, "sites": [["Sm", "1a", 0, 0, 0], ["Tl", "3c", 0, 0.5, 0.5]], "relaxed_in": "r²SCAN", "starting_structure": "a measured one from the Crystallography Open Database"}, "values": {"filled_shells": {"Sm 5d": {"electrons_per_atom": 2.3, "centre_eV": -2.02, "lower_mark_eV": -7.2, "upper_mark_eV": -0.2}, "Tl 6s": {"electrons_per_atom": 1.4, "centre_eV": -6.26, "lower_mark_eV": -8.9, "upper_mark_eV": -3.1}, "Tl 6p": {"electrons_per_atom": 1.8, "centre_eV": -2.7, "lower_mark_eV": -7.9, "upper_mark_eV": -0.5}}, "states_at_the_fermi_level_per_eV_per_atom": 0.47, "mean_states_per_eV_per_atom_in_ranges_from_the_fermi_level": {"−1.5 to 0 eV": 0.65, "−0.3 to 0 eV": 0.61, "0 to 0.3 eV": 0.31, "0 to 1.5 eV": 0.4}, "shares_at_the_fermi_level_percent": {"Tl 6p": 49, "Sm 5d": 37, "Tl 6s": 11, "the rest": 4}, "states_at_the_fermi_level_per_eV_per_atom_of_its_element": {"Sm 5d": 0.68, "Tl 6s": 0.069, "Tl 6p": 0.3}}, "ground_state": {"method": "r²SCAN", "program": "our DFT code", "energy_above_hull_meV_per_atom": 0, "magnetic_order_without_4f_moments": "none"}, "notes_on_the_results": {"notes": ["Within 1.5 eV of the Fermi level the density of states, per eV and atom and averaged over about 0.1 eV, is highest (0.81) at −1.00 eV. It stays above half of that from −1.88 to +0.08 eV. Within 1.5 eV of the Fermi level it is lowest (0.24) at +0.25 eV.", "The remaining notes are on the crystal's structure and ground state.", "An estimate puts this formula's other structure higher. It rests on a stored DFT result in VASP's r²SCAN+rVV10, shifted by a fit to the scale of our DFT code's r²SCAN. Only the shift depends on a structure that a learned potential relaxed.", "Spin–orbit coupling takes the ground state's density of states at the Fermi level from 0.47 to 0.57 per eV per atom."]}, "run_times": {"this_property": ["Our DFT code, r²SCAN single point with density of states (4 atoms, 8×8×8 k-mesh, 14×14×14 k-mesh for the density of states): 10 s on 4 vCPUs (AMD EPYC)."]}}